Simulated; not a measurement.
{"film": "Ru", "face": "Ru(10-15)", "precursor": "Ru(dmbd)(CO)3", "co_reactants": ["O2", "H2"], "abbreviations": {"dmbd": "2,3-dimethylbutadiene, C6H10"}, "about": "A calculated cycle of thermal atomic layer deposition (ALD), in growth on one face of the film itself, so it says nothing of nucleation on another material. Its values are calculated, and use a measurement only where they say so. The precursor and the process may never have been tried, and volatility wasn't calculated. * marks an adsorbed species, (g) a gas and (s) a solid. Formulas show which atoms are joined, and no multiple bonds.", "caveat": "In rev-vdW-DF2's tests of this slab with Cl, CO and an adatom, a finer k-mesh than the energies' moved an energy of adsorption by up to 0.01 eV (0.6%), a wider cell (where the site was the same) by 0.01 eV (0.6%), and more held layers by 0.13 eV (7.0%), where the percentages are of those energies' mean size.", "series": ["Thermal ALD on Ru(10-15) with O2 and then H2, in which the metal's precursor changes", "Thermal ALD on Ru(10-15) from Ru(dmbd)(CO)3, in which the co-reactant changes", "Thermal ALD from Ru(dmbd)(CO)3 and O2 and then H2, in which the film or its face changes"], "conditions": "Ru(dmbd)(CO)3 at 10 Pa for 2 s, then O2 at 100 Pa for 10 s, then H2 at 100 Pa for 10 s, each followed by 5 s in vacuum.", "method": {"slab": "The slab was cut from the crystal at rev-vdW-DF2's lattice (a = 2.711, c = 4.276 Å), and is 7.2 Å thick, with its lowest 50% of atoms held. It has narrow (0001) terraces, between steps of both close-packed sorts.", "dft": "Plane-wave PAW DFT in our DFT code. Each adsorbed fragment and each step was calculated alone on a slab about 11 to 14 Å wide. Learned potentials proposed poses and paths, and rev-vdW-DF2 gave the structures and the adsorbates' harmonic vibrations. r²SCAN+rVV10, optB88-vdW and RPBE are single points on those. optB88-vdW is close kin to rev-vdW-DF2, so their agreement shows little. RPBE has no dispersion, and can leave a molecule unbound on those structures, which acts as a false barrier to its landing, so its kinetics means little for bulky precursors.", "network": "The steps were listed by rule: the loss of each ligand, the scissions of small fragments, chosen transfers of H and of ligands, and the ways to volatile products. A step outside that list may be faster. A metal complex or silane that any of our cycles doses is taken only in the pose in which it lands, even where a step makes it on the face. Some have a form that is lower by 0.2 to about 2 eV, so such a step can be far too slow. A larger ligand breaks down only by the one or two routes that a rough search with the learned potential PET-MAD found easiest, and takes H in one order. That choice matters: for one Ru precursor, adding other cycles' carbon fragments cut the growth 7 to 600 times, and the precursor's own deposition thousands of times.", "rates": "Harmonic transition-state theory, on the adsorbates' own modes less a saddle's lowest, with those under 50 cm⁻¹ raised to that, and ideal gases with their full entropy. There's no tunnelling, and equivalent paths count once. Diffusion and a molecule's landing in its adsorbed state are assumed to have no barrier. An atom joins or leaves a solid, with no barrier, as a bare adatom. On a flat face a lone one usually lies well above the solid, so the last ligand may leave more easily at a real step or island. A metal atom can also do so with one of the face's O, as at a kink, and in a further run with one halogen. Either can give etching, which may or may not be real. Where DFT's layers of a compound film's own elements, or of Al or Zn, gather into islands, atoms also pass straight between those and the solids, which can speed etching as well as growth, though a step's values are a lone adatom's. Other atoms first have to leave theirs.", "simulation": "Our own mean-field rate equations, with 15 sites a nm² and nothing fitted to measurements, ran from the clean face for up to 100 cycles. Residues can go on building up for thousands, so even a growth that isn't marked as still changing may later fall, or stop. By-products never return, one with a metal, Si or B but no C or H leaves no faster than its vapour pressure in that functional allows (where it isn't also a reactant, and the calculated solids and 100 Pa of O2 can make it up; RPBE's is often many powers of ten above the others', and can give false etching), and the face keeps its structure. In a cycle, residues stay on top and block the face, and a solid that their chemical potentials favour is only noted. The precursor was also run by itself, on the steps that all its cycles on this face share, and once more with its metal's carbides, nitrides, oxides and phosphides free to grow and one atomic layer of the film within reach. Any carbon of its own can also become graphite, with no barrier, in a third such run, and in no other. In those three its own O, and its N except on a nitride, are crowded as its other fragments are. No other solid has a surface of its own, so the model can miss the growth of an oxide that ends a real window. The cycles ended sooner only where they repeated exactly, or were very slow to integrate. Any others are marked as still changing if their deposit varied by over 5% plus 0.005 atoms a nm² in the last 30, unless they swing. A swing's mean can depend on the time steps. Bare foreign adatoms that are under 1e-20 a site name no solid, unless the face also holds islands of them, or bare carbon chains.", "crowding": "A fragment's binding weakens as in DFT's layers of it, or of one with the same two or more atoms other than H, and steeply beyond the densest, which a small cell can make too sharp for a large ligand. Any other, and NH3, is raised by the layer's spreading pressure times its van der Waals footprint, and if it's volatile by at most its binding. Any attraction in DFT's layers is left out, unless single atoms gather into islands. A gas with a calculated vapour pressure counts as volatile above 1e-4 Pa, a sharp switch that can itself start or stop the growth. Only this cycle's own layers lend their curves, so another cycle on this face may crowd the same fragment differently. A molecule that may lie on top of the layer takes almost no room, so one that evaporates slowly can pile up past a layer. A metal complex's saddle is raised as its reactants are, and any other by the mean of its two sides. There are no hydrogen bonds between unlike species, so NH3 and H2O are hindered too much. In 5678 of our rev-vdW-DF2 calculations of a fragment or a saddle in a layer of another, made after this rule was chosen, the mean rise was 0.52 eV, and 0.80 eV by this rule, whose mean error was 0.50 eV (77% of the rises' mean size). 40% of those layers were of O, CO, Cl or F, and 75% on pure metals. A full layer can jam, since a step's products need their whole size in it, which can give a false lack of growth. Growth can be very sensitive to those sizes: making one residue 7% smaller cut one cycle's a hundredfold, and giving fragments that differ only in H their own sizes, in place of one, moved some onsets by over 200 K, in several functionals alike. The model also assumes that H crowds only H, that bare metal atoms crowd only each other, that a co-reactant's own O, N, halogen, Si, B, Al or Zn species crowd only each other (but for O beside a halide or oxide precursor), and that all the rest crowd each other. In DFT's layers those groups do crowd each other. The assumption stands in for a real layer's defects and for reactions on top of it, so the groups' amounts can add up to more than a real face holds. One further run has a single group. Where a layer was calculated in two cells, and its lone fragment binds more strongly in the wider one than in the narrower, that gain is left out, as is any smaller repulsion. Here an adsorbed metal atom with two or more O and nothing else is crowded as those O are, since by its footprint it would take the place of a layer of O. DFT's few cells of such oxides among O crowd them less than that, so their escape may be underestimated."}, "checks_against_measurements": ["This model missed our pass mark against published processes (70% of each outcome right, and temperatures within 50 K, better than guessing their median and 75% in order). So did an earlier version, whose cases guided its changes. It ran at its own doses, on flat faces, and is fitted to no case, but wasn't built blind to any. Growth counted, self-limited or not, at any temperature that the paper tried, unless one foreign solid stayed favoured. The figures are rev-vdW-DF2's. Its new cases are too few for a pass. Of 6 processes that grew the metal, it grew it in 3, but all of those are just old cases with one more dose. In 6 that grew an oxide or a nitride, it grew no metal, but nothing else either. For 7 precursors, its temperatures of decomposition were a mean 219 K from the published ones (42% of the absolute temperature; +162 K with its sign), or 120 K (23%; +40 K) if their carbon can become graphite, against 85 K for guessing their median. Many of the published ones are only upper bounds, and one is disputed. On the old cases, which are no test of the changes, it grew the metal in 19 of the 24 that did (RPBE in 4, and rev-vdW-DF2 in 2 if every adsorbate crowds every other), and wrongly in 3 of the 11 that didn't. It was off by 78 K (16%; +58 K) in 18 lowest reported temperatures of growth, against 47 K for guessing, and by 267 K (50%; +255 K) in 8 of decomposition, or 126 K (24%; +37 K) with graphite, against 86 K. Temperatures outside 50 to 650 °C count as those ends, and without graphite 9 of the 15 precursors didn't decompose below 650 °C. Most of the processes that grew the metal burn the ligands of Ru, Rh or Ir, and none confirms the model's growth from a chloride, or of a silicide or an aluminide.", "Against the tabulated enthalpies of 26 whole reactions of 12 precursors (halides, carbonyls and RuO₄), for each molecule of precursor, the mean absolute error was 1.57 eV (47% of the mean size) in rev-vdW-DF2, 1.59 (47%) in r²SCAN+rVV10, 1.94 (57%) in optB88-vdW and 1.76 (52%) in RPBE. Every one was too far uphill in every method, so the methods' spread doesn't show this error. VASP repeated three of them in all but RPBE, and was a further 0.05 to 0.36 eV uphill (2% to 13% of the error). In rev-vdW-DF2, 93 differences between them of over 0.3 eV (5.1 on average) were 15% off, and 95% had the right sign. So rev-vdW-DF2 missed our pass mark (0.5 eV and 15%). For 3 that burn two precursors' ligands, the mean absolute error was 5.53 eV (8.9% of the mean size) in rev-vdW-DF2, 4.46 (7.1%) in r²SCAN+rVV10, 5.67 (9.1%) in optB88-vdW and 4.88 (7.8%) in RPBE. So rev-vdW-DF2 missed our pass mark (the same).", "Against 15 barriers of small molecules on Ru, Rh, Ir and NiAl, derived from measurements (three are those of functionals that match molecular beams, one of them RPBE), the mean absolute error was 0.41 eV (46% of the mean size) in rev-vdW-DF2, 0.50 (55%) in r²SCAN+rVV10, 0.35 (39%) in optB88-vdW and 0.16 (18%) in RPBE. On average rev-vdW-DF2 put the 7 from the gas 0.56 eV (77%) too low, the 5 splittings on the surface 0.29 eV (31%) too low and the 3 recombinations 0.28 eV (22%) too high. In rev-vdW-DF2, 29 differences between them of over 0.2 eV (0.87 on average) were 58% off, and 86% had the right sign. So rev-vdW-DF2 missed our pass mark (0.2 eV and 25%, with differences under 50% off and 85% right in sign). RPBE met it. Trends between faces are barely tested. No measured case had a halogen, a precursor or a large ligand, or was on Mo or a silicide.", "Against 9 binding energies of H, O and small molecules on Ru, Rh and Ir, derived from measurements, the mean absolute error was 0.33 eV (29% of the mean size) in rev-vdW-DF2, 0.49 (43%) in r²SCAN+rVV10, 0.33 (29%) in optB88-vdW and 0.29 (25%) in RPBE. In rev-vdW-DF2, all of them were too strong. RPBE's error is mostly that of NH₃ and two alkanes, which it binds too weakly or not at all. In rev-vdW-DF2, 7 differences between them of over 0.2 eV (0.61 on average) were 25% off, and 100% had the right sign. So rev-vdW-DF2 missed our pass mark (0.2 eV and 25%, with differences under 50% off and 85% right in sign). Trends between faces are barely tested. No measured case had a halogen, a precursor or a large ligand, or was on Mo or a compound."], "this_network": {"fragments": 87, "steps": {"with a saddle": 159, "with no saddle on their lowest proposed path": 2, "with an estimated top": 2}, "layers": 11}, "how_steps_are_given": "Each functional's list is the reaction energy and the barrier (electronic, in eV), and log10 of the rate constant per second at 200, 300 and 400 °C. All are for the bare face, and count from reactants that lie apart, so crowding changes them. A rate is the constant times each reactant's coverage, and a landing's is for one site at its dose's pressure. The bonds and the prefactor are rev-vdW-DF2's, and the prefactor goes with the electronic barrier at 300 °C. The lists of fastest steps rank only scissions, chosen transfers and desorption, and not additions or most other reverse steps, which may be faster.", "cycle": {"simulation": "rev-vdW-DF2's at 275 °C", "outcome": "self-limited growth", "its last cycle's balance for each Ru atom, to two figures, without traces but with side reactions, which an endless supply of gas can make huge": "Ru(dmbd)(CO)3(g) + 8 O2(g) → Ru(s) + 5.5 CO2(g) + 3.3 CO(g) + 0.13 H2(g) + 4.7 H2O(g)", "route": "One closed route along that cycle's net flows, for one unit of Ru. Others run beside it, so its net reaction needn't be the balance. On balance this route takes up no H2.", "net": {"reaction": "Ru(dmbd)(CO)3(g) + 17/2 O2(g) → Ru(s) + 6 CO2(g) + 3 CO(g) + 5 H2O(g)", "electronic energy, and free energy at 200, 300 and 400 °C with each gas at 1 bar, in eV": {"rev-vdW-DF2": [-32.28, -35.12, -35.72, -36.31], "r²SCAN+rVV10": [-31.72, -34.56, -35.16, -35.75], "optB88-vdW": [-32.28, -35.13, -35.73, -36.32], "RPBE": [-32.06, -34.9, -35.5, -36.09]}, "agreement": "The functionals agree on the sign at 300 °C, where they differ by up to 0.57 eV, or 2% of its mean size.", "by_other_methods": {"about": "Enthalpy at 298 K, partly from measurement. The gases and the solid's free atoms are in each method, in Gaussians, with rev-vdW-DF2's vibrations. The atoms condense by their elements' measured enthalpies of sublimation (CRC Handbook, 2000), and a compound forms from its elements in rev-vdW-DF2. It has no spin–orbit coupling, whose lowering of a heavy atom would put deposition further downhill. No rate or simulation uses it. Against the tabulated enthalpies of 12 reductions of gaseous halides and oxides by H₂, the mean absolute error was 0.46 eV (20% of the mean size) in ωB97M-V, 0.55 (23%) in ωB97M(2) and 0.35 (15%) in CCSD(T). So ωB97M-V missed our pass mark (0.5 eV and 15%). On the 26 reactions by which the slabs' methods were checked, the mean absolute error was 0.72 eV (21% of the mean size) in ωB97M-V, 0.85 (25%) in ωB97M(2) and 0.32 (9.4%) in CCSD(T). On the 3 that burn ligands, the mean absolute error was 1.68 eV (2.7% of the mean size) in ωB97M-V, 1.68 (2.7%) in ωB97M(2) and 0.32 (2.1%) in CCSD(T) (on the 1 that gave a value). No scored case had Rh or Ir.", "enthalpy_at_25_°C_eV": {"CCSD(T)": -35.46, "ωB97M-V": -35.25, "ωB97M(2)": -34.48}}}, "doses": [{"dose": "Ru(dmbd)(CO)3", "sum": "Ru(dmbd)(CO)3(g) → Ru(s) + 3 CO(g) + 5 H2(g) + 3 C2*", "steps": [{"step": "Ru(dmbd)(CO)3(g) → Ru(dmbd)(CO)3*", "rev-vdW-DF2": [-4.85, 0.0, 3.7, 3.7, 3.6], "r²SCAN+rVV10": [-5.6, 0.0, 3.7, 3.7, 3.6], "optB88-vdW": [-4.67, 0.0, 3.7, 3.7, 3.6], "RPBE": [-1.89, 0.0, 3.7, 3.7, 3.6]}, {"step": "Ru(dmbd)(CO)3* → Ru(CH3C(CH2)C(CH2)CH2)(CO)3* + H*", "rev-vdW-DF2": [-0.22, 0.42, 9.3, 9.9, 10.3], "r²SCAN+rVV10": [-0.27, 0.39, 9.6, 10.1, 10.4], "optB88-vdW": [-0.06, 0.55, 7.9, 8.7, 9.2], "RPBE": [0.19, 0.64, 6.9, 7.9, 8.6], "bonds_at_the_saddle": "C–H 1.47 Å", "log10_prefactor": 13.5}, {"step": "Ru(CH3C(CH2)C(CH2)CH2)(CO)3* → Ru(CO)3* + CH3C(CH2)C(CH2)CH2*", "note": "Its top isn't a converged saddle, but is held where a learned potential's was.", "rev-vdW-DF2": [-0.92, 0.0, 13.0, 13.1, 13.1], "r²SCAN+rVV10": [-1.01, 0.0, 13.0, 13.1, 13.1], "optB88-vdW": [-1.03, 0.0, 13.0, 13.1, 13.1], "RPBE": [-1.57, 0.0, 13.0, 13.1, 13.1], "log10_prefactor": 13.1}, {"step": "CH3C(CH2)C(CH2)CH2* → CH3C(CH)C(CH2)CH2* + H*", "rev-vdW-DF2": [-0.15, 0.59, 7.8, 8.7, 9.3], "r²SCAN+rVV10": [-0.16, 0.67, 7.0, 8.0, 8.8], "optB88-vdW": [-0.08, 0.63, 7.3, 8.3, 9.0], "RPBE": [-0.06, 0.72, 6.4, 7.6, 8.4], "bonds_at_the_saddle": "C–H 1.62 Å", "log10_prefactor": 13.9}, {"step": "CH3C(CH)C(CH2)CH2* → CH3C(C)C(CH2)CH2* + H*", "rev-vdW-DF2": [-0.64, 0.16, 12.6, 12.8, 12.9], "r²SCAN+rVV10": [-0.74, 0.11, 13.0, 13.1, 13.1], "optB88-vdW": [-0.61, 0.23, 11.9, 12.2, 12.3], "RPBE": [-0.49, 0.33, 10.8, 11.3, 11.6], "bonds_at_the_saddle": "C–H 1.42 Å", "log10_prefactor": 14.2}, {"step": "CH3C(C)C(CH2)CH2* → CH3C(C)C(CH)CH2* + H*", "rev-vdW-DF2": [0.21, 1.02, 3.3, 5.0, 6.2], "r²SCAN+rVV10": [0.15, 1.09, 2.6, 4.4, 5.7], "optB88-vdW": [0.42, 1.1, 2.5, 4.4, 5.7], "RPBE": [0.33, 1.04, 3.1, 4.8, 6.1], "bonds_at_the_saddle": "C–H 1.64 Å", "log10_prefactor": 14.0}, {"step": "CH3C(C)C(CH)CH2* → CH3C(C)C(C)CH2* + H*", "rev-vdW-DF2": [-0.82, 0.01, 13.0, 13.1, 13.1], "r²SCAN+rVV10": [-0.87, 0.01, 13.0, 13.1, 13.1], "optB88-vdW": [-0.86, 0.01, 13.0, 13.1, 13.1], "RPBE": [-0.84, 0.01, 13.0, 13.1, 13.1], "bonds_at_the_saddle": "C–H 1.41 Å", "log10_prefactor": 13.1}, {"step": "CH3C(C)C(C)CH2* → CH2C(C)C(C)CH2* + H*", "rev-vdW-DF2": [-0.15, 0.79, 5.8, 7.1, 7.9], "r²SCAN+rVV10": [-0.23, 0.79, 5.7, 7.0, 7.8], "optB88-vdW": [-0.09, 0.86, 5.0, 6.4, 7.3], "RPBE": [0.11, 1.03, 3.3, 4.9, 6.1], "bonds_at_the_saddle": "C–H 1.55 Å", "log10_prefactor": 14.0}, {"step": "CH2C(C)C(C)CH2* → 2 CH2CC*", "rev-vdW-DF2": [-0.51, 0.89, 4.3, 5.9, 7.0], "r²SCAN+rVV10": [-0.59, 0.98, 3.3, 5.1, 6.4], "optB88-vdW": [-0.54, 0.87, 4.5, 6.1, 7.2], "RPBE": [-0.68, 0.81, 5.1, 6.6, 7.6], "bonds_at_the_saddle": "C–C 1.98 Å", "log10_prefactor": 13.7}, {"step": "Ru(CO)3* → Ru(CO)2* + CO*", "rev-vdW-DF2": [-0.32, 0.03, 12.9, 13.0, 13.0], "r²SCAN+rVV10": [-0.32, 0.05, 12.7, 12.8, 12.9], "optB88-vdW": [-0.2, 0.03, 13.0, 13.0, 13.1], "RPBE": [-0.12, 0.01, 13.0, 13.1, 13.1], "bonds_at_the_saddle": "Ru–C 2.19 Å", "log10_prefactor": 13.3}, {"step": "Ru(CO)2* → Ru(CO)* + CO*", "rev-vdW-DF2": [-0.23, 0.05, 11.8, 12.0, 12.0], "r²SCAN+rVV10": [-0.3, 0.03, 12.1, 12.2, 12.2], "optB88-vdW": [-0.16, 0.02, 12.1, 12.2, 12.2], "RPBE": [0.05, 0.05, 11.8, 11.9, 12.0], "bonds_at_the_saddle": "Ru–C 2.24 Å", "log10_prefactor": 12.4}, {"step": "CH2CC* → CHCC* + H*", "times": "2", "rev-vdW-DF2": [0.16, 0.85, 5.6, 7.0, 8.0], "r²SCAN+rVV10": [0.1, 0.86, 5.6, 7.0, 8.0], "optB88-vdW": [0.21, 0.94, 4.7, 6.3, 7.4], "RPBE": [0.24, 0.93, 4.9, 6.4, 7.5], "bonds_at_the_saddle": "C–H 1.56 Å", "log10_prefactor": 14.5}, {"step": "CHCC* → C2* + CH*", "times": "2", "rev-vdW-DF2": [-0.59, 1.07, 2.0, 3.9, 5.2], "r²SCAN+rVV10": [-0.72, 1.1, 1.6, 3.6, 5.0], "optB88-vdW": [-0.48, 1.13, 1.3, 3.3, 4.8], "RPBE": [-0.44, 1.18, 0.7, 2.9, 4.4], "bonds_at_the_saddle": "C–C 2.01 Å", "log10_prefactor": 13.3}, {"step": "Ru(CO)* → Ru* + CO*", "rev-vdW-DF2": [-0.05, 0.19, 10.5, 10.8, 11.1], "r²SCAN+rVV10": [-0.1, 0.19, 10.5, 10.8, 11.1], "optB88-vdW": [-0.01, 0.19, 10.5, 10.9, 11.1], "RPBE": [0.27, 0.27, 9.6, 10.1, 10.5], "bonds_at_the_saddle": "Ru–O 2.94 Å", "log10_prefactor": 12.5}, {"step": "CO* → CO(g)", "times": "3", "rev-vdW-DF2": [2.17, 2.17, -6.0, -2.1, 0.7], "r²SCAN+rVV10": [2.4, 2.4, -8.5, -4.1, -1.1], "optB88-vdW": [2.03, 2.03, -4.6, -0.9, 1.7], "RPBE": [1.42, 1.42, 2.0, 4.5, 6.3], "log10_prefactor": 17.0}, {"step": "CH* → C* + H*", "times": "2", "rev-vdW-DF2": [-0.01, 0.87, 5.1, 6.5, 7.5], "r²SCAN+rVV10": [-0.07, 0.88, 5.0, 6.5, 7.5], "optB88-vdW": [0.03, 0.93, 4.4, 6.0, 7.1], "RPBE": [0.01, 0.92, 4.6, 6.1, 7.2], "bonds_at_the_saddle": "C–H 1.57 Å", "log10_prefactor": 14.2}, {"step": "2 C* → C2*", "rev-vdW-DF2": [-0.15, 1.61, -4.4, -1.4, 0.7], "r²SCAN+rVV10": [-0.09, 1.7, -5.4, -2.3, 0.0], "optB88-vdW": [-0.25, 1.46, -2.9, -0.1, 1.8], "RPBE": [-0.17, 1.54, -3.7, -0.8, 1.2], "bonds_at_the_saddle": "C–C 2.25 Å", "log10_prefactor": 12.7}, {"step": "2 H* → H2*, with no saddle by assumption", "times": "5", "note": "Many starts of H2* fell apart as they relaxed on the learned potential PET-MAD, so the simulation lets it split and rejoin with no saddle, beside any path that has one. DFT didn't test that.", "reaction_energy_eV": {"rev-vdW-DF2": 0.68, "r²SCAN+rVV10": 0.75, "optB88-vdW": 0.67, "RPBE": 0.64}}, {"step": "H2* → H2(g)", "times": "5", "rev-vdW-DF2": [0.61, 0.61, 7.9, 9.0, 9.7], "r²SCAN+rVV10": [0.76, 0.76, 6.3, 7.6, 8.5], "optB88-vdW": [0.55, 0.55, 8.5, 9.5, 10.1], "RPBE": [0.41, 0.41, 10.0, 10.7, 11.1], "log10_prefactor": 14.3}, {"step": "Ru* → Ru(s)", "reaction_energy_eV": {"rev-vdW-DF2": -0.42, "r²SCAN+rVV10": -0.42, "optB88-vdW": -0.39, "RPBE": -0.36}}]}, {"dose": "O2", "sum": "17/2 O2(g) + 3 C2* → 6 CO2(g) + 5 O*", "steps": [{"step": "O2(g) → O2*", "times": "17/2", "rev-vdW-DF2": [-2.83, 0.0, 5.2, 5.1, 5.1], "r²SCAN+rVV10": [-2.8, 0.0, 5.2, 5.1, 5.1], "optB88-vdW": [-2.86, 0.0, 5.2, 5.1, 5.1], "RPBE": [-2.23, 0.0, 5.2, 5.1, 5.1]}, {"step": "O2* → 2 O*, with no saddle by assumption", "times": "17/2", "note": "Many starts of O2* fell apart as they relaxed on the learned potential PET-MAD, so the simulation lets it split and rejoin with no saddle, beside any path that has one. DFT didn't test that.", "reaction_energy_eV": {"rev-vdW-DF2": -3.57, "r²SCAN+rVV10": -3.83, "optB88-vdW": -3.57, "RPBE": -3.41}}, {"step": "C2* + O* → CCO*", "times": "3", "rev-vdW-DF2": [0.94, 2.08, -9.1, -5.3, -2.5], "r²SCAN+rVV10": [1.05, 2.27, -11.1, -6.9, -3.9], "optB88-vdW": [0.93, 2.06, -9.0, -5.1, -2.4], "RPBE": [0.85, 2.01, -8.4, -4.7, -2.0], "bonds_at_the_saddle": "C–O 1.93 Å", "log10_prefactor": 13.0}, {"step": "CCO* → CO* + C*", "times": "3", "rev-vdW-DF2": [-0.47, 0.57, 8.2, 9.2, 9.9], "r²SCAN+rVV10": [-0.55, 0.64, 7.4, 8.6, 9.4], "optB88-vdW": [-0.4, 0.54, 8.5, 9.5, 10.2], "RPBE": [-0.33, 0.44, 9.6, 10.4, 10.9], "bonds_at_the_saddle": "C–C 1.89 Å", "log10_prefactor": 14.2}, {"step": "C* + O* → CO*", "times": "3", "rev-vdW-DF2": [0.33, 1.22, -0.2, 2.0, 3.6], "r²SCAN+rVV10": [0.4, 1.34, -1.5, 1.0, 2.7], "optB88-vdW": [0.28, 1.19, 0.2, 2.4, 3.9], "RPBE": [0.35, 1.28, -0.9, 1.5, 3.2], "bonds_at_the_saddle": "C–O 1.93 Å", "log10_prefactor": 12.8}, {"step": "CO* + O* → CO2*", "times": "6", "rev-vdW-DF2": [0.99, 1.53, -3.2, -0.3, 1.6], "r²SCAN+rVV10": [1.0, 1.62, -4.2, -1.2, 0.9], "optB88-vdW": [0.97, 1.52, -3.1, -0.3, 1.7], "RPBE": [0.99, 1.55, -3.4, -0.5, 1.5], "bonds_at_the_saddle": "O–C 1.83 Å", "log10_prefactor": 13.1}, {"step": "CO2* → CO2(g)", "times": "6", "rev-vdW-DF2": [1.19, 1.19, 3.8, 6.0, 7.5], "r²SCAN+rVV10": [1.48, 1.48, 0.7, 3.4, 5.3], "optB88-vdW": [1.13, 1.13, 4.4, 6.5, 7.9], "RPBE": [0.19, 0.19, 13.0, 13.1, 13.1], "log10_prefactor": 16.4}]}, {"dose": "H2", "sum": "5 H2(g) + 5 O* → 5 H2O(g)", "steps": [{"step": "H2(g) → H2*", "times": "5", "rev-vdW-DF2": [-0.61, 0.0, 5.8, 5.7, 5.7], "r²SCAN+rVV10": [-0.76, 0.0, 5.8, 5.7, 5.7], "optB88-vdW": [-0.55, 0.0, 5.8, 5.7, 5.7], "RPBE": [-0.41, 0.0, 5.8, 5.7, 5.7]}, {"step": "H2* → 2 H*, with no saddle by assumption", "times": "5", "note": "Many starts of H2* fell apart as they relaxed on the learned potential PET-MAD, so the simulation lets it split and rejoin with no saddle, beside any path that has one. DFT didn't test that.", "reaction_energy_eV": {"rev-vdW-DF2": -0.68, "r²SCAN+rVV10": -0.75, "optB88-vdW": -0.67, "RPBE": -0.64}}, {"step": "H* + O* → OH*", "times": "5", "rev-vdW-DF2": [0.39, 1.27, 0.4, 2.7, 4.3], "r²SCAN+rVV10": [0.43, 1.38, -0.8, 1.6, 3.4], "optB88-vdW": [0.38, 1.32, -0.2, 2.2, 3.9], "RPBE": [0.34, 1.34, -0.4, 2.0, 3.7], "bonds_at_the_saddle": "O–H 1.42 Å", "log10_prefactor": 13.8}, {"step": "OH* + H* → H2O*", "times": "5", "rev-vdW-DF2": [0.83, 1.33, -0.3, 2.0, 3.7], "r²SCAN+rVV10": [0.91, 1.45, -1.6, 1.0, 2.8], "optB88-vdW": [0.84, 1.39, -0.9, 1.5, 3.3], "RPBE": [0.77, 1.46, -1.8, 0.8, 2.7], "bonds_at_the_saddle": "O–H 1.33 Å", "log10_prefactor": 13.7}, {"step": "H2O* → H2O(g)", "times": "5", "rev-vdW-DF2": [0.84, 0.84, 6.6, 8.0, 9.0], "r²SCAN+rVV10": [1.0, 1.0, 4.9, 6.6, 7.8], "optB88-vdW": [0.83, 0.83, 6.7, 8.1, 9.0], "RPBE": [0.41, 0.41, 11.2, 11.8, 12.2], "log10_prefactor": 15.4}]}]}, "competing_reactions": {"fastest_steps_of_each_reactant_and_ligand": {"Ru(dmbd)(CO)3*": [{"step": "Ru(dmbd)(CO)3* → Ru(dmbd)(CO)2* + CO*", "rev-vdW-DF2": [-1.1, 0.03, 12.4, 12.3, 12.3], "r²SCAN+rVV10": [-1.21, 0.0, 13.0, 12.9, 12.8], "optB88-vdW": [-1.04, 0.09, 11.7, 11.7, 11.8], "RPBE": [-1.01, 0.25, 10.0, 10.4, 10.6], "bonds_at_the_saddle": "Ru–O 2.57 Å", "log10_prefactor": 12.6}, {"step": "Ru(dmbd)(CO)3* → Ru(CH3C(CH2)C(CH2)CH2)(CO)3* + H*", "values": "as above"}, {"step": "Ru(dmbd)(CO)3* → Ru(CH3C(CH)C(CH2)CH3)(CO)3* + H*", "rev-vdW-DF2": [-0.71, 0.59, 8.2, 9.1, 9.8], "r²SCAN+rVV10": [-0.71, 0.62, 8.0, 8.9, 9.6], "optB88-vdW": [-0.64, 0.63, 7.9, 8.8, 9.5], "RPBE": [-0.88, 0.6, 8.2, 9.1, 9.7], "bonds_at_the_saddle": "C–H 1.69 Å", "log10_prefactor": 14.4}, {"step": "Ru(dmbd)(CO)3* → Ru(dmbd)(CO)3(g)", "rev-vdW-DF2": [4.85, 4.85, -32.1, -23.0, -16.7], "r²SCAN+rVV10": [5.6, 5.6, -40.0, -29.6, -22.3], "optB88-vdW": [4.67, 4.67, -30.2, -21.5, -15.4], "RPBE": [1.89, 1.89, -0.5, 3.0, 5.5], "log10_prefactor": 19.6}], "O2*": [{"step": "O2* → 2 O*", "rev-vdW-DF2": [-3.57, 0.0, 13.0, 13.0, 13.0], "r²SCAN+rVV10": [-3.83, 0.02, 12.8, 12.9, 12.9], "optB88-vdW": [-3.57, 0.0, 13.0, 13.1, 13.1], "RPBE": [-3.41, 0.0, 13.0, 13.1, 13.1], "bonds_at_the_saddle": "O–O 1.51 Å", "log10_prefactor": 13.1}, {"step": "O2* → O2(g)", "rev-vdW-DF2": [2.83, 2.83, -13.4, -8.3, -4.7], "r²SCAN+rVV10": [2.8, 2.8, -13.1, -8.0, -4.4], "optB88-vdW": [2.86, 2.86, -13.8, -8.6, -4.9], "RPBE": [2.23, 2.23, -7.0, -3.0, -0.2], "log10_prefactor": 16.6}], "H2*": [{"step": "H2* → 2 H*, with no saddle by assumption", "values": "as above"}, {"step": "H2* → 2 H*", "rev-vdW-DF2": [-0.68, 0.11, 12.3, 12.5, 12.6], "r²SCAN+rVV10": [-0.75, 0.07, 12.7, 12.8, 12.8], "optB88-vdW": [-0.67, 0.12, 12.1, 12.3, 12.4], "RPBE": [-0.64, 0.13, 12.1, 12.2, 12.4], "bonds_at_the_saddle": "H–H 1.23 Å", "log10_prefactor": 13.4}, {"step": "H2* → H2(g)", "values": "as above"}], "dmbd*": [{"step": "dmbd* → CH3C(CH2)C(CH2)CH2* + H*", "rev-vdW-DF2": [-0.21, 0.55, 8.1, 8.9, 9.5], "r²SCAN+rVV10": [-0.3, 0.54, 8.2, 9.0, 9.5], "optB88-vdW": [-0.1, 0.65, 7.1, 8.0, 8.7], "RPBE": [0.02, 0.72, 6.3, 7.4, 8.2], "bonds_at_the_saddle": "C–H 1.47 Å", "log10_prefactor": 13.7}, {"step": "dmbd* → CH3C(CH)C(CH2)CH3* + H*", "rev-vdW-DF2": [0.17, 0.86, 5.5, 6.8, 7.8], "r²SCAN+rVV10": [0.1, 0.91, 4.9, 6.4, 7.4], "optB88-vdW": [0.36, 0.9, 5.0, 6.4, 7.5], "RPBE": [0.52, 0.88, 5.3, 6.7, 7.7], "bonds_at_the_saddle": "C–H 1.75 Å", "log10_prefactor": 14.4}, {"step": "dmbd* + O* → CH3C(CH)C(CH2)CH3* + OH*", "rev-vdW-DF2": [0.56, 1.76, -4.1, -1.2, 0.8], "r²SCAN+rVV10": [0.53, 1.86, -5.2, -2.1, 0.0], "optB88-vdW": [0.73, 1.95, -6.1, -2.9, -0.6], "RPBE": [0.86, 2.14, -8.2, -4.6, -2.1], "bonds_at_the_saddle": "C–H 1.43 Å, H–O 1.23 Å", "log10_prefactor": 14.2}, {"step": "dmbd* → dmbd(g)", "rev-vdW-DF2": [3.17, 3.17, -15.5, -9.7, -5.7], "r²SCAN+rVV10": [3.59, 3.59, -20.0, -13.4, -8.8], "optB88-vdW": [3.1, 3.1, -14.8, -9.1, -5.1], "RPBE": [1.66, 1.66, 0.5, 3.5, 5.6], "log10_prefactor": 18.2}], "CO*": [{"step": "CO* → C* + O*", "rev-vdW-DF2": [-0.33, 0.89, 3.5, 5.1, 6.2], "r²SCAN+rVV10": [-0.4, 0.94, 3.0, 4.7, 5.9], "optB88-vdW": [-0.28, 0.9, 3.3, 5.0, 6.1], "RPBE": [-0.35, 0.93, 3.1, 4.8, 6.0], "bonds_at_the_saddle": "C–O 1.93 Å", "log10_prefactor": 13.0}, {"step": "CO* → CO(g)", "values": "as above"}]}, "the_precursor_alone": {"about": "One dose and purge of the precursor on the clean face at 400 °C, in rev-vdW-DF2's simulation.", "gases_given_off_less_taken_up_per_nm2": {"H2(g)": 15, "CO(g)": 9.8, "Ru(dmbd)(CO)3(g)": -3.3, "dmbd(g)": 0.33, "CO2(g)": 0.026}, "left_on_each_nm2": {"C2*": 8.9}, "one_of_its_routes": "Ru(dmbd)(CO)3(g) → Ru(s) + 3 CO(g) + 5 H2(g) + 3 C2*", "steps": [{"step": "Ru(dmbd)(CO)3(g) → Ru(dmbd)(CO)3*", "values": "as above"}, {"step": "Ru(dmbd)(CO)3* → Ru(dmbd)(CO)2* + CO*", "values": "as above"}, {"step": "Ru(dmbd)(CO)2* → Ru(dmbd)(CO)* + CO*", "note": "Its lowest proposed path had no saddle. Any further barrier is the height of a pose on that path over the lowest one.", "rev-vdW-DF2": [-0.12, 0.0, 12.9, 12.9, 12.9], "r²SCAN+rVV10": [-0.16, 0.04, 12.4, 12.5, 12.6], "optB88-vdW": [-0.01, 0.0, 12.3, 12.3, 12.4], "RPBE": [0.04, 0.04, 11.8, 11.9, 12.0], "log10_prefactor": 12.9}, {"step": "Ru(dmbd)(CO)* → Ru(dmbd)* + CO*", "rev-vdW-DF2": [-0.14, 0.27, 10.6, 11.1, 11.5], "r²SCAN+rVV10": [-0.17, 0.29, 10.4, 11.0, 11.4], "optB88-vdW": [-0.08, 0.25, 10.8, 11.3, 11.7], "RPBE": [0.06, 0.16, 11.8, 12.1, 12.4], "bonds_at_the_saddle": "Ru–C 2.84 Å", "log10_prefactor": 13.5}, {"step": "Ru(dmbd)* → Ru(CH3C(CH2)C(CH2)CH2)* + H*", "rev-vdW-DF2": [-0.6, 0.38, 10.0, 10.5, 10.9], "r²SCAN+rVV10": [-0.65, 0.41, 9.7, 10.3, 10.7], "optB88-vdW": [-0.56, 0.49, 8.9, 9.6, 10.1], "RPBE": [-0.5, 0.44, 9.4, 10.0, 10.5], "bonds_at_the_saddle": "C–H 1.57 Å", "log10_prefactor": 13.9}, {"step": "Ru(CH3C(CH2)C(CH2)CH2)* → Ru* + CH3C(CH2)C(CH2)CH2*", "rev-vdW-DF2": [0.2, 0.78, 5.5, 6.9, 7.9], "r²SCAN+rVV10": [0.2, 0.82, 5.1, 6.6, 7.6], "optB88-vdW": [0.23, 0.85, 4.8, 6.3, 7.4], "RPBE": [0.23, 0.9, 4.3, 5.9, 7.0], "bonds_at_the_saddle": "Ru–C 3.06 Å", "log10_prefactor": 13.8}, {"step": "CH3C(CH2)C(CH2)CH2* → CH3C(CH)C(CH2)CH2* + H*", "values": "as above"}, {"step": "CH3C(CH)C(CH2)CH2* → CH3C(C)C(CH2)CH2* + H*", "values": "as above"}, {"step": "CH3C(C)C(CH2)CH2* → CH3C(C)C(CH)CH2* + H*", "values": "as above"}, {"step": "CH3C(C)C(CH)CH2* → CH3C(C)C(C)CH2* + H*", "values": "as above"}, {"step": "CH3C(C)C(C)CH2* → CH2C(C)C(C)CH2* + H*", "values": "as above"}, {"step": "CH2C(C)C(C)CH2* → 2 CH2CC*", "values": "as above"}, {"step": "CH2CC* → CHCC* + H*", "times": "2", "values": "as above"}, {"step": "CHCC* → C2* + CH*", "times": "2", "values": "as above"}, {"step": "CO* → CO(g)", "times": "3", "values": "as above"}, {"step": "CH* → C* + H*", "times": "2", "values": "as above"}, {"step": "2 C* → C2*", "values": "as above"}, {"step": "2 H* → H2*, with no saddle by assumption", "times": "5", "values": "as above"}, {"step": "H2* → H2(g)", "times": "5", "values": "as above"}, {"step": "Ru* → Ru(s)", "values": "as above"}]}, "by_thermodynamics": {"about": "Each reactant's most favourable overall reaction by itself or with the film, whatever its rate, among the calculated solids and this network's gases, by rev-vdW-DF2's free energy at 300 °C.", "Ru(dmbd)(CO)3": {"reaction": "Ru(dmbd)(CO)3(g) → Ru(s) + 5 C(s) + 3/2 CO2(g) + 5/2 CH4(g)", "electronic energy, and free energy at 200, 300 and 400 °C with each gas at 1 bar, in eV": {"rev-vdW-DF2": [-3.3, -4.96, -5.27, -5.58], "r²SCAN+rVV10": [-3.36, -5.02, -5.33, -5.63], "optB88-vdW": [-3.24, -4.9, -5.21, -5.51], "RPBE": [-2.76, -4.42, -4.73, -5.03]}, "agreement": "The functionals agree on the sign at 300 °C, where they differ by up to 0.60 eV, or 12% of its mean size."}, "O2": {"reaction": "Ru(s) + O2(g) → RuO2(s)", "electronic energy, and free energy at 200, 300 and 400 °C with each gas at 1 bar, in eV": {"rev-vdW-DF2": [-3.52, -2.56, -2.37, -2.18], "r²SCAN+rVV10": [-3.73, -2.77, -2.58, -2.4], "optB88-vdW": [-3.79, -2.83, -2.64, -2.45], "RPBE": [-2.5, -1.54, -1.35, -1.16]}, "agreement": "The functionals agree on the sign at 300 °C, where they differ by up to 1.29 eV, or 58% of its mean size."}, "H2": "none"}, "decomposition_in_the_gas": {"method": "Single points in Gaussian bases in our DFT code, on PBE0-D3(BJ) structures, for the single steps that a search with the learned potential OrbMol-v2 found likeliest. Saddles have transition-state theory's rates, and bonds that break without one a ceiling, from rejoining at every collision. The rates are for 10 Pa of the vapour in 100 Pa of N2, and are forward ones alone, so less is lost where the products rejoin. Surfaces, chains and routes of several steps aren't counted, and can be far faster. Against 5 measured rates of silanes' and aluminium alkyls' eliminations at high pressure, the rates were off by a mean factor of 18.1 in ωB97M-V, 19.8 in PBE0-D3(BJ) and 86.0 in r²SCAN-D4. As free-energy barriers, in ωB97M-V, 8 differences between them of over 0.2 eV (0.68 on average) were 29% off, and 100% had the right sign. So ωB97M-V missed our pass mark (tenfold, with differences under 50% off and 85% right in sign). No transition metal's rate was checked, nor the slowing at low pressure. These rates aren't in the simulation.", "Ru(dmbd)(CO)3": {"fastest_at_400_°C": "Ru(dmbd)(CO)3 → Ru(dmbd)(CO)2 + CO", "log10 of a ceiling on the calculated channels' forward rate per second at 200, 300 and 400 °C": {"ωB97M-V": [0.7, 3.8, 5.8], "PBE0-D3(BJ)": [-1.4, 2.1, 4.5], "r²SCAN-D4": [-1.9, 1.7, 4.2], "ωB97M(2)": [-1.0, 2.4, 4.8], "CCSD(T)": [0.2, 3.4, 5.5]}}, "O2": {"fastest_at_400_°C": "O2 → 2 O", "log10 of a ceiling on the calculated channels' forward rate per second at 200, 300 and 400 °C": {"ωB97M-V": [-48.3, -38.7, -32.0], "PBE0-D3(BJ)": [-49.1, -39.4, -32.5], "r²SCAN-D4": [-51.4, -41.2, -34.1], "ωB97M(2)": [-47.9, -38.4, -31.7], "CCSD(T)": [-45.8, -36.6, -30.2]}}, "H2": {"fastest_at_400_°C": "H2 → 2 H", "log10 of a ceiling on the calculated channels' forward rate per second at 200, 300 and 400 °C": {"ωB97M-V": [-39.8, -31.6, -25.8], "PBE0-D3(BJ)": [-38.0, -30.1, -24.5], "r²SCAN-D4": [-39.4, -31.3, -25.6], "ωB97M(2)": [-39.8, -31.6, -25.8], "CCSD(T)": [-40.2, -31.9, -26.1]}}}}, "simulated_growth": {"about": "Simulated every 25 °C. Growth is the metal's atoms a nm² in the last cycle, and counts from 0.15. It's unlimited, as in chemical vapour deposition, if it's over 30 or if a dose of the precursor by itself still deposits over a quarter as much after 200 to 1,900 s of it, on the shared steps, which lack any traps or routes that this cycle's add. That deposit may then still be changing, by tenfold or more. What one reactant deposits otherwise is named at about that share, and etching is a net loss of the metal. Such rates assume an endless supply of gas. Self-limited growth needn't be saturated, since the cycle may clear the residues that stop a reactant by itself. A window is where growth is self-limited, the metal's share of the deposit is within 9 at.% of the film's, the precursor doesn't go on depositing with its residues, and no foreign solid is named. One is named only if it's favoured at the end of every dose (in unlimited growth, of the precursor's), among the elements and the incomplete set of compounds, nearly all binary, that were calculated. The face also has to hold over one atom a nm² of each of its foreign elements, even if only in whole ligands, so a solid may be favoured within a window too. Of several, the one that gains most for each of its atoms is named, though another may be more stable. Where the cycles swing, and no solid passes that test in all of them, one that passes it in over half of them is named. All four functionals put every checked deposition from a halide, a carbonyl or RuO4 too far uphill, by about half of its enthalpy's mean size, so a lack of growth, or etching, may be false even where they agree.", "doubt": "In the model all sites are alike, and each fragment and top has the best place that was found, so on this face every site can act as the step's edge, and the terraces have no paths of their own. As the precursor lands, a ligand already lets go of much of its hold on the metal, so its binding includes that, and its first barriers aren't those of the whole molecule. Whether a search finds such a form is partly chance, and can make similar precursors' binding differ by over 2 eV. The precursor's carbon has no sink in the model's main runs, so any that stays shuts the face, and limits the growth by assumption. A lack of deposition by the precursor alone, or a window's upper end, is therefore no sign that it's stable. In the other limit, if its carbon can also become graphite with no barrier, which may be too easy, the precursor alone first goes on depositing at 200 °C in rev-vdW-DF2. Only bare C atoms and chains become graphite, so any other fragments can jam the face, and delay that by over 100 K. RuO2 or RuO3 leaves as fast as its vapour pressure in the model allows at 550 to 650 °C in rev-vdW-DF2; 600 to 650 °C in r²SCAN+rVV10; 525 to 650 °C in optB88-vdW; 400 to 575 °C in RPBE. That rate is an upper bound, and the pressure can be several powers of ten off, so any etching, onset or end of growth there is unsure. At 150 °C in rev-vdW-DF2; 175 °C in optB88-vdW the cycles don't settle, but swing, and their mean is given. Such swings need the model's uniform layer, and may not be real. Up to 400 °C the film is etched as RuO4 in only some functionals (275 to 400 °C in RPBE), so that may be their error.", "rev-vdW-DF2": {"outcomes": {"50 to 75 °C": "no growth of Ru", "100 °C": "self-limited growth", "125 °C": "no growth of Ru", "150 to 475 °C": "self-limited growth", "500 to 650 °C": "etching"}, "°C": [100, 150, 200, 250, 300, 350, 400], "Ru in a cycle": [3.7, 1.4, 3.6, 3.2, 3.2, 3.1, 3.1], "Ru from the precursor alone, with no sink for its carbon": [0, 0, 0, 0, 0, 0, 0], "Ru from the precursor alone, if its residues can form solids, and its carbon graphite, with no barrier": [0, 0, 1.8, 4.0, 19, 190, 1700], "where_the_layer_swings_from_cycle_to_cycle_so_that_the_last_ones'_mean_is_given": "150 °C", "C left in broken ligands by its first dose": [18, 18, 18, 18, 18, 18, 18], "at_75_°C_where_the_cycles_give_no_growth": {"left_on_each_nm2": {"H*": 6.0, "O*": 3.0, "CH3CC*": 2.6, "CHCC*": 2.5}, "most_limiting_step": "H* + O* → OH*, in the dose and purge of H2. Its barrier on the bare face is 1.27 eV. Made ten times faster both ways, it raises the growth a few cycles later from 5.5e-05 to 0.049, the most of 2 tried that pile up no residue. Over the last 20 of 200 more cycles the mean growth is 0.049 with that haste, and 1.8e-05 without."}}, "r²SCAN+rVV10": {"outcomes": {"50 to 100 °C": "no growth of Ru", "125 to 500 °C": "self-limited growth", "525 to 650 °C": "etching"}, "°C": [100, 150, 200, 250, 300, 350, 400], "Ru in a cycle": [0, 18, 9.0, 4.5, 3.9, 3.1, 3.0], "Ru from the precursor alone, with no sink for its carbon": [0, 0, 0, 0, 0, 0, 0], "Ru from the precursor alone, if its residues can form solids, and its carbon graphite, with no barrier": [0, 0, 0.012, 4.7, 7.0, 30, 240], "earlier_cycles_that_did_grow_where_the_last_doesn't,_if_ten_or_more": {"75 °C": 12}, "C left in broken ligands by its first dose": [9.9, 18, 18, 18, 18, 18, 18], "at_100_°C_where_the_cycles_give_no_growth": {"left_on_each_nm2": {"H*": 6.0, "CH3CC*": 3.5, "O*": 3.0, "CHCC*": 1.9}, "most_limiting_step": "H* + O* → OH*, in the dose and purge of H2. Its barrier on the bare face is 1.38 eV. Made ten times faster both ways, it raises the growth a few cycles later from 0.0013 to 0.079, the most of 14 tried that pile up no residue. Over the last 20 of 200 more cycles the mean growth is 0.079 with that haste, and 0.0013 without."}}, "optB88-vdW": {"outcomes": {"50 to 100 °C": "no growth of Ru", "125 °C": "self-limited growth", "150 °C": "no growth of Ru", "175 to 500 °C": "self-limited growth", "525 to 650 °C": "etching"}, "°C": [100, 150, 200, 250, 300, 350, 400], "Ru in a cycle": [0, 0.011, 3.9, 3.9, 5.6, 5.7, 4.6], "Ru from the precursor alone, with no sink for its carbon": [0, 0, 0, 0, 0, 0, 0], "Ru from the precursor alone, if its residues can form solids, and its carbon graphite, with no barrier": [0, 0, 2.0, 4.2, 17, 170, 1500], "earlier_cycles_that_did_grow_where_the_last_doesn't,_if_ten_or_more": {"50 °C": 16}, "where_the_layer_swings_from_cycle_to_cycle_so_that_the_last_ones'_mean_is_given": "175 °C", "C left in broken ligands by its first dose": [11, 18, 17, 17, 18, 18, 18], "at_100_°C_where_the_cycles_give_no_growth": {"left_on_each_nm2": {"H*": 4.8, "CHCC*": 3.8, "O*": 3.2, "CH3CC*": 1.3}, "most_limiting_step": "H* + O* → OH*, in the dose and purge of H2. Its barrier on the bare face is 1.32 eV. Made ten times faster both ways, it raises the growth a few cycles later from 4.2e-05 to 0.019, the most of 3 tried that pile up no residue. Over the last 20 of 200 more cycles the mean growth is 0.019 with that haste, and 1.9e-05 without."}}, "RPBE": {"outcomes": {"50 to 250 °C": "self-limited growth", "275 to 650 °C": "etching"}, "°C": [100, 150, 200, 250, 300, 350, 400], "Ru in a cycle": [26, 28, 5.8, 2.7, -190, -2900, -22000], "Ru from the precursor alone, with no sink for its carbon": [0, 0, 0, 0, 0, 0, 0], "Ru from the precursor alone, if its residues can form solids, and its carbon graphite, with no barrier": [0, 0, 3.1, 7.4, 66, 980, 3900], "still_changing_in_the_last_cycle": "50 to 75 °C", "C left in broken ligands by its first dose": [14, 17, 17, 17, 17, 16, 13]}, "rev-vdW-DF2, if every adsorbate crowds every other": {"50 to 100 °C": "no growth of Ru, with solid RuO2 favoured", "125 to 150 °C": "no growth of Ru, with solid C favoured", "175 °C": "no growth of Ru, with solid RuO2 favoured", "200 to 225 °C": "self-limited growth, with solid C favoured", "250 to 475 °C": "self-limited growth", "500 to 650 °C": "etching"}}, "one_simulated_cycle": {"about": "Cycle 3 of rev-vdW-DF2's simulation at 275 °C, on each nm². Only the largest amounts are given.", "doses": [{"dose": "Ru(dmbd)(CO)3", "gases_given_off_less_taken_up": {"H2(g)": 15, "CO(g)": 10, "Ru(dmbd)(CO)3(g)": -3.2, "dmbd(g)": 0.12}, "left_after_its_purge": {"C2*": 8.7}}, {"dose": "O2", "gases_given_off_less_taken_up": {"O2(g)": -25, "CO2(g)": 18, "H2O(g)": 0.014, "CO(g)": 0.0083}, "left_after_its_purge": {"O*": 16}}, {"dose": "H2", "gases_given_off_less_taken_up": {"H2(g)": -15, "H2O(g)": 15}, "left_after_its_purge": {"O*": 0.95}}]}, "simulated_window_up_to_400_°C": {"rev-vdW-DF2": "100 and 150 to 400 °C", "r²SCAN+rVV10": "125 to 400 °C", "optB88-vdW": "125 and 175 to 400 °C", "RPBE": "50 to 250 °C", "agreement": "All have one, and share 175 to 250 °C.", "rev-vdW-DF2, if every adsorbate crowds every other": "250 to 400 °C", "what the precursor's own deposition leaves of each window if its carbon can also become graphite with no barrier": {"rev-vdW-DF2": "100 and 150 to 175 °C", "r²SCAN+rVV10": "125 to 225 °C", "optB88-vdW": "125 and 175 °C", "RPBE": "50 to 175 °C"}, "caveat": "Within rev-vdW-DF2's window, a long dose of the precursor by itself favours solid C. It might go on decomposing on that solid, which the model can't show, so a real window may end far lower.", "solids_within_a_cycle": "At 275 °C rev-vdW-DF2 favours solid C after Ru(dmbd)(CO)3, by 0.85 eV an atom; and RuO2 after O2, by 0.70 eV an atom. The model keeps such atoms on top, for another dose to remove, so a real film may be less pure, or that solid."}}